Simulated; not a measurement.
{"formula": "BaGa2PaBr8", "space_group": "P2/m", "property": "relaxed structure and formation energy", "method": {"name": "r²SCAN+rVV10", "program": "dft", "known_error": "On compounds of Pa to Cm in our tests, with or without rVV10, it missed over 50 measured formation enthalpies by 0.07 to 0.08 eV per atom and 147 volumes by 2.2% on average. Its competing phases and elements may have used any of our builds. Put on one zero, their energies agreed within 0.13 meV per atom in nine of ten, but about one magnetic run in fifty ended in another state."}, "notes": ["The values with spin–orbit coupling rest on a further run, with no atom moved and the spins started along c. All the others leave it out. With Pa to Cm we haven't tested the coupling's effect on the formation energy against measurement, and it can differ much between functionals and between programs.", "The hull is built from a list of measured and predicted phases of these elements, in the same method. Most of those were relaxed by a learned potential and then loosely by DFT, which in a few left the potential's cell as it was.", "In our tests the cohesive energies of Th to Cm missed by up to 1 eV per atom.", "A label such as Br1 counts that element's sites, in the structure's order.", "Our list of phases has no other structure of this formula, so none was compared.", "Few compounds of Pa have been made, so a missing competing phase is likelier than usual.", "A partly filled 5f shell has several states in r²SCAN, and a calculation can end in one that is up to 0.1 eV per atom above the lowest, with another gap and another ranking of the magnetic orders.", "The moments on protactinium are the spins alone, without the orbital moment, which opposes the spin and is usually as large or larger. The real moments on protactinium, and their order, may be quite different, or they may vanish.", "Protactinium has no stable isotope, so this crystal is radioactive.", "With spin–orbit coupling a gap in r²SCAN+rVV10 is usually too narrow, so it needn't be nearer the real one than the gap without.", "r²SCAN+rVV10 can choose the wrong magnetic order, or give one to a crystal that really has none."], "caution": "Some of these results are doubtful; see the notes after them.", "values": {"formation_energy_eV_per_atom": -1.442, "energy_above_hull_meV_per_atom": 111, "cohesive_energy_eV_per_atom": 3.69, "band_gap_eV": 1.14, "gap_is_direct": true, "least_direct_gap_eV": 1.14, "density_g_per_cm3": 4.28, "volume_Å3_per_atom": 37.08, "magnetic_order": "ferromagnetic", "kind_of_order_is_decided_in_this_method": false, "net_moment_μB_per_formula_unit": 1.0, "formation_energy_with_spin_orbit_eV_per_atom": -1.438, "band_gap_with_spin_orbit_eV": 0.9, "dimensions_of_bonding": 3, "is_polar": false, "nearest_neighbours_Å": {"Pa–Br": 2.75, "Ga–Br": 2.87, "Ba–Br": 3.16}, "neighbours": {"Ba": "6 Br (2 at 3.16 and 4 at 3.25 Å) [BaBr₆ octahedron, angles 75 to 105°]", "Ga": "6 Br (2 at 2.87, 2 at 3.22 and 2 at 3.31 Å, the nearest two 81° apart)", "Pa": "6 Br (2 at 2.75 and 4 at 2.84 Å) [PaBr₆ octahedron, angles 87 to 93°]", "Br1": "2 Ga at 2.87 Å (99° apart) and 1 Ba at 3.16 Å", "Br2": "1 Pa at 2.75 Å and 2 Ga at 3.31 Å", "Br3": "1 Pa at 2.84 Å, 1 Ga at 3.22 Å and 1 Ba at 3.25 Å"}, "lowest_mixture_of_other_formulas": [{"formula": "PaBr4", "space_group": "I4_1/a", "share_of_atoms": 0.417, "formation_energy_eV_per_atom": -1.688, "structure_is_by_analogy": true}, {"formula": "BaGa2Br8", "space_group": "P2/c", "share_of_atoms": 0.306, "formation_energy_eV_per_atom": -1.388, "structure_is_by_analogy": true}, {"formula": "BaBr2", "space_group": "Pnma", "share_of_atoms": 0.167, "formation_energy_eV_per_atom": -2.556, "structure_is_from": "the Materials Project"}, {"formula": "Ga", "share_of_atoms": 0.111}], "energy_above_that_mixture_meV_per_atom": 111}, "structure": {"cell": {"a": 7.175, "b": 9.256, "c": 6.711, "beta": 93.24}, "sites": [["Ba", "1a", 0, 0, 0], ["Ga", "2l", 0.5, 0.2355, 0.5], ["Pa", "1b", 0, 0.5, 0], ["Br", "2m", 0.2505, 0, 0.4032], ["Br", "2n", 0.2138, 0.5, 0.354], ["Br", "4o", 0.2395, 0.2791, 0.8706]], "relaxed_in": "r²SCAN+rVV10", "before_relaxation": {"source": "a calculated one from the Alexandria database", "space_group": "P2/m", "cell": {"a": 7.173, "b": 9.355, "c": 7.344, "beta": 91.72}, "sites": [["Ba", "1a", 0, 0, 0], ["Ga", "2l", 0.5, 0.2339, 0.5], ["Pa", "1b", 0, 0.5, 0], ["Br", "2m", 0.2754, 0, 0.3532], ["Br", "2n", 0.2235, 0.5, 0.3132], ["Br", "4o", 0.2269, 0.28, 0.8534]]}}, "notes_on_the_results": {"notes": ["DFT reaches this structure both by itself and after a learned potential has taken the relaxation's first steps. No distortion of lower symmetry was looked for, except any that an order of spins or orbitals brings, so the crystal may be unstable against one.", "Another state ties with parallel spins, which are shown by convention.", "The lowest orders that were compared lie within 1 meV per magnetic atom of each other, so in this method the crystal would order only below about 10 K, if at all, unless other pairs of spins couple more strongly.", "Through its 6 Br, Ba shares edges with 2 Pa, and corners with 8 Ga. Through its 6 Br, Ga shares edges with 2 Ga, and corners with 4 Ba and 4 Pa. Through its 6 Br, Pa shares edges with 2 Ba, and corners with 8 Ga.", "The formation energy is relative to bcc Ba, α-Ga, tetragonal Pa and solid Br₂.", "The PaBr₄ in the mixture lies 4 meV per atom below a measured form, which is in space group I4_1/amd (COD 1527192).", "The magnetic order is undecided, since the lowest states are too close to rank with confidence.", "The band gap is direct, at the zone-boundary point k = (0, 0.5, 0.5). Both edges of the gap belong to the majority spin. The valence bands are as high at the zone-boundary point k = (0.5, 0, 0), to within 0.01 eV. r²SCAN puts the filled 5f levels of protactinium too high and the empty ones too low, so the real gap may be much wider than r²SCAN's, as it was by 1.5 to 2 eV in our tests of three dioxides. Here k is in the reciprocal axes of the conventional cell."]}, "run_times": {"relaxation_and_ground_state": ["The learned potential PET-MAD, first guess at the structure, which DFT may not use (12 atoms): 12 s on 4 vCPUs (Intel Xeon).", "r²SCAN+rVV10 single point, 5 runs (12 atoms): from 14 s (16 k-points, light settings) to 40 s (24 k-points, spin-polarised) on 4 vCPUs (Intel Xeon), summing to 2.2 min.", "r²SCAN+rVV10 single point, 13 runs (spin-polarised, light settings): from 5 s (24 atoms, 8 k-points) to 21 s (24 atoms, 3×3×3 k-mesh) on 16 vCPUs, summing to 2.5 min.", "r²SCAN+rVV10 relaxation, 6 runs (spin-polarised): from 10 s (12 atoms, 16 k-points, 2 steps) to 46 s (24 atoms, 48 k-points, 2 steps) on 16 vCPUs (Intel Xeon), summing to 2.6 min.", "r²SCAN+rVV10 single point with band energies, 3 runs (12 atoms, spin-polarised): from 14 s (16 k-points, bands at 14 k-points) to 44 s (96 k-points, bands at 71 k-points) on 16 vCPUs (Intel Xeon), summing to 86 s.", "r²SCAN+rVV10+SOC single point with band energies, 2 runs (12 atoms, 16 k-points): 21 s (with a search for the band edges over many further k-points) and 39 s (bands at 14 k-points) on 16 vCPUs (Intel Xeon).", "Together these used 2.2 vCPU-hours."]}}